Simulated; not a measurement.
{"formula": "Si", "space_group": "Fd-3m", "property": "a dopant's or impurity's charge states, levels and formation energy", "of": {"defect": "interstitial Pd"}, "series": ["Guests between the atoms in Si (Fd-3m)", "Pd between the atoms in different crystals"], "results": {"r²SCAN": {"method": {"name": "r²SCAN supercell at one k-point, searched from several starting structures in PBEsol, corrected for its size, and set against HSE06's band edges, with the energies of the states that are stable or nearly so from a larger supercell of 128 atoms at four k-points", "program": "VASP 6.6.1 for the supercells and the alignment of the band edges, and our DFT code for the host's permittivities, gap in HSE06 and competing phases, with our own scripts for the search, the relaxations and the size correction", "known_error": "As it's run here, against 10 measured levels of interstitials (all in Si or Ge), this method was 0.08 eV off on average, or 7% of the gap (18% at worst), where guessing mid-gap is 27% off. Any that it didn't find in the gap (2) count as at its edge. That passed our mark. As it's run here, against 33 measured levels of 4d and 5d metals on a site (21 in Si or Ge), this method was 0.18 eV off on average, or 14% of the gap (35% at worst), and mostly too high, where guessing mid-gap is 26% off. Any that it didn't find in the gap (5) count as at its edge. That passed our mark. The tests of the method as it's run here weren't blind: the calculation, and our rules for which values count, were refined after results on those cases had been seen, though nothing was fitted to them. Formation energies were checked only for 8 interstitial 3d metals in Si, and were 0.43 eV (16%) from measured ones on average, and mostly too low.", "formation_energies": "They are VASP's, all lowered by 0.04 eV, which is our DFT code's difference from it on single points at a charge of 0, each with its own elements. That is because VASP's PAW files here are lighter."}, "values": {"host_band_gap_in_HSE06_eV": 1.14, "stable_charges": [0], "further_charges_may_be_stable": true, "transition_levels": [], "formation_energy_with_fermi_level_at_valence_band_top_eV": {"+1": 1.89, "0": 1.78}, "formation_energy_with_fermi_level_in_mid_gap_eV": 1.78, "growth_for_these_energies": {"favours_the_defect": "most", "chemical_potentials_from_elements_at_0_K_eV": {"Pd": -1.02}, "in_equilibrium_with": ["solid Pd₂Si from the Materials Project"]}}, "bader_charges": {"method": "Bader's partition of r²SCAN's density in our DFT code, on VASP's structures and spins, in units of e. They are usually much smaller than formal charges.", "doubt": "For this defect, or for many in silicon, our DFT code warned of the partition, or left some electrons in basins without a nucleus. So all these charges may be far off.", "by_the_cell's_charge": {"0": {"guest": -0.42, "nearest_neighbours": [{"element": "Si", "count": 10, "mean_charge": -0.03, "in_the_perfect_crystal": 0.0}]}}}, "second_code": {"method": "Our DFT code repeated the stable states in r²SCAN as single points on VASP's structures and spins, with its own PAW files and its own energies of the elements. It then searched each for a lower electronic state, with the spin free and the atoms held. The structures, the band edges, any change in a larger supercell and any hydrogen-like estimate are taken from the first calculation, so those aren't checked.", "formation_energy_from_the_elements_in_mid_gap": {"VASP_eV": 0.79, "dft_eV": 0.76, "difference_as_percent": -4.5}, "search_by_charge": {"0": "It found no state more than 0.05 eV lower."}}}, "HSE06": {"method": {"name": "HSE06 supercell at one k-point, with the atoms relaxed from where r²SCAN left them after a search in PBEsol, and corrected for its size, with r²SCAN's changes of energy in a larger supercell of 128 atoms at four k-points", "program": "Our DFT code, after the semilocal runs in VASP 6.6.1, with our own scripts for the search, the relaxations and the size correction", "known_error": "As it's run here, against 9 measured levels of interstitials (all in Si or Ge), this method was 0.13 eV off on average, or 12% of the gap (28% at worst), where guessing mid-gap is 26% off. Any that it didn't find in the gap (2) count as at its edge. That missed our pass mark, since it lacked over a fifth of the levels. It gave no value for 1 more. As it's run here, against 33 measured levels of 4d and 5d metals on a site (21 in Si or Ge), this method was 0.12 eV off on average, or 10% of the gap (32% at worst), and mostly too high, where guessing mid-gap is 26% off. Any that it didn't find in the gap (6) count as at its edge. That passed our mark. The tests of the method as it's run here weren't blind: the calculation, and our rules for which values count, were refined after results on those cases had been seen, though nothing was fitted to them."}, "values": {"host_band_gap_eV": 1.14, "stable_charges": [0], "further_charges_may_be_stable": true, "transition_levels": []}}, "DD-RSH-CAM": {"method": {"name": "DD-RSH-CAM supercell at one k-point, with the atoms relaxed from where r²SCAN left them after a search in PBEsol, and corrected for its size, with r²SCAN's changes of energy in a larger supercell of 128 atoms at four k-points", "program": "Our DFT code, after the semilocal runs in VASP 6.6.1, with our own scripts for the search, the relaxations and the size correction", "known_error": "As it's run here, against 9 measured levels of interstitials (all in Si or Ge), this method was 0.23 eV off on average, or 20% of the gap (54% at worst), and mostly too high, where guessing mid-gap is 26% off. Any that it didn't find in the gap (2) count as at its edge. That missed our pass mark, since it lacked over a fifth of the levels. It gave no value for 1 more. As it's run here, against 31 measured levels of 4d and 5d metals on a site (21 in Si or Ge), this method was 0.17 eV off on average, or 13% of the gap (32% at worst), and mostly too high, where guessing mid-gap is 25% off. Any that it didn't find in the gap (6) count as at its edge. That passed our mark. It gave no value for 2 more. The tests of the method as it's run here weren't blind: the calculation, and our rules for which values count, were refined after results on those cases had been seen, though nothing was fitted to them."}, "values": {"host_band_gap_eV": 1.09, "stable_charges": [0], "further_charges_may_be_stable": true, "transition_levels": []}}}, "formation_energy_from_the_elements_in_mid_gap": {"about": "The guest comes from its element at 0 K, and any atom that it replaces returns to its own, so no compound limits their chemical potentials. The Fermi level is in the middle of HSE06's gap, and each method has its own lowest charge there. The elements have r²SCAN's structures and magnetic orders in each method, but for weak moments and moves worth under 0.05 eV, and any change that r²SCAN found in a larger supercell is added in each. Unless it's noted otherwise, the r²SCAN and rev-vdW-DF2 values are VASP's, shifted by our DFT code's difference from it on single points in r²SCAN. The HSE06 value comes from the same code and supercells as its levels, with no dispersion forces. The rev-vdW-DF2 value comes from single points in VASP on r²SCAN's structures and spins, at each charge within 0.5 eV of the lowest in r²SCAN. HSE06's and rev-vdW-DF2's formation energies haven't been checked against measurements. HSE06's value rests on elemental Pd, and a hybrid is poorly suited to a metal with partly filled d bands.", "r²SCAN": {"program": "VASP, shifted towards our DFT code", "charge": 0, "energy_eV": 0.76}, "HSE06": {"program": "our DFT code", "charge": 0, "energy_eV": 0.44, "by_charge_with_fermi_level_at_valence_band_top_eV": {"0": 0.44}}, "rev-vdW-DF2": {"program": "VASP, shifted towards our DFT code", "charge": 0, "energy_eV": 0.79}, "agreement": {"on_the_sign": "they agree", "spread_eV": 0.35, "spread_as_percent_of_the_mean_size": 53}}, "explaining_quantities": {"about": "These are for the first supercell, and the charges that came out stable, except those whose energy is only an estimate. Each functional relaxes from the last one's structure, and stops once it's predicted to gain under 8 meV more (16 in r²SCAN, after its first step), so distances may be a few hundredths of an Å off its own minimum, or still the last one's. One k-point can split bonds that should be equal, by as much as 6% for a soft centre in a narrow gap, and so a splitting of that size doesn't show a real distortion. A guest's move off its site may be false too. Orbitals are Kohn–Sham ones at the supercell's one k-point, which misses the band edges, and count from that functional's own valence-band top with no correction for the cell's charge, so they aren't transition levels. The nearest atoms needn't all be bonded.", "host_band_edges_on_r²SCAN's_structure_with_the_mean_potentials_aligned": {"r²SCAN": {"valence_band_top_eV": 0.0, "conduction_band_bottom_eV": 0.79}, "HSE06": {"valence_band_top_eV": -0.26, "conduction_band_bottom_eV": 0.88}}, "host_static_permittivity_in_r²SCAN_principal_values": [11.7, 11.7, 11.7], "r²SCAN": {"moments_and_shares": "within VASP's atomic spheres", "by_charge": {"0": {"no_atom_moved_in_this_functional": true, "nearest_atoms_Å": {"Si": [2.45, 2.45, 2.45, 2.47, 2.71, 2.72, 2.72, 2.75, 2.75, 2.76]}, "largest_move_of_a_host_atom_Å": 0.11, "the_cell's_moment_μB": 0, "highest_filled_orbital": {"eV": -0.06, "percent_on_the_guest": 13}, "lowest_empty_orbital": {"eV": 1.16, "percent_on_the_guest": 16}}}}, "HSE06": {"moments_and_shares": "Hirshfeld's and Voronoi's, in our DFT code", "by_charge": {"0": {"nearest_atoms_Å": {"Si": [2.44, 2.44, 2.44, 2.46, 2.72, 2.72, 2.73, 2.76, 2.77, 2.77]}, "largest_move_of_a_host_atom_Å": 0.1, "the_cell's_moment_μB": 0, "highest_filled_orbital": {"eV": -0.13, "percent_on_the_guest": 5}, "lowest_empty_orbital": {"eV": 1.55, "percent_on_the_guest": 3}}}}, "DD-RSH-CAM": {"moments_and_shares": "Hirshfeld's and Voronoi's, in our DFT code", "by_charge": {"0": {"nearest_atoms_Å": {"Si": [2.44, 2.44, 2.44, 2.46, 2.72, 2.73, 2.73, 2.76, 2.77, 2.77]}, "largest_move_of_a_host_atom_Å": 0.1, "the_cell's_moment_μB": 0, "highest_filled_orbital": {"eV": -0.13, "percent_on_the_guest": 4}, "lowest_empty_orbital": {"eV": 1.49, "percent_on_the_guest": 2}}}}}, "structure": {"host": {"relaxed_in": "r²SCAN", "relaxed_by": "our DFT code", "origin_choice": 2, "cell": {"a": 5.444}, "sites": [["Si", "8a", 0.125, 0.125, 0.125]], "starting_structure": "a measured one from the Crystallography Open Database"}, "defect_in_r²SCAN": {"supercell_vectors_Å": [[8.167, -8.167, 0.0], [8.167, 0.0, 8.167], [0.0, -8.167, 8.167]], "the_16_nearest_atoms_from_the_guest_by_charge_Å": {"0": [["Si", -1.4, 1.4, 1.45], ["Si", -1.41, -1.44, -1.4], ["Si", 1.45, 1.4, -1.4], ["Si", 1.42, -1.42, 1.43], ["Si", 0.02, 2.71, 0.01], ["Si", -2.72, -0.02, 0.0], ["Si", 0.02, -0.02, -2.72], ["Si", 0.02, -0.01, 2.75], ["Si", 0.02, -2.75, 0.0], ["Si", 2.76, -0.01, 0.0], ["Si", -1.34, 4.06, -1.35], ["Si", -4.06, 1.35, -1.35], ["Si", -1.34, 1.35, -4.07], ["Si", -4.06, -1.38, 1.38], ["Si", 1.38, 4.07, 1.38], ["Si", 1.38, -1.38, -4.07]]}}}, "notes": {"on all the methods": ["Charges from +4 to 0 were calculated, in a supercell of 54 atoms whose images lie 11.5 Å apart. There, at one mean-value k-point, away from Γ, VASP relaxed 46 defect structures with PBEsol, and then, with r²SCAN, the best at each charge that the defect held. A relaxation stops, often at its first step in the second functional, once it is predicted to gain under 4 meV more in the first or 8 meV in the second (16 after its first step), and that gain is counted. One that runs out of steps may have up to 50 meV left. The size correction (after Kumagai and Oba) uses a static permittivity of 11.7. Of the structures in PBEsol, 28 began from random places, at charges of +2, +1 and 0, and nine of these came to no usable end. Where PBEsol left other forms near the best there, the lowest few were relaxed in r²SCAN too. Last, three in PBEsol began from the best structure of a nearby charge. That stage, with its finds carried to nearby charges, lowered the first supercell's own state by 0.06 eV at +1. Since the first supercell's size can decide between close structures, one more of them, at a charge of 0, was relaxed in r²SCAN in a larger one too. No clearly lower state came of that.", "Only its likeliest places and some random ones were calculated, so a lower one may have been missed.", "A guest that takes a host atom's site, and leaves that atom between the others, can count as this defect too, but the search often misses such forms. The values aren't compared with those of the two as separate defects, which may cost less.", "Only the nearest neighbours are listed, so longer bonds may be left out.", "Every value leaves out spin–orbit coupling, which in r²SCAN narrows the host's gap by 0.02 eV (2%).", "The host was relaxed with its symmetry kept. On a coarser k-mesh that both codes took, VASP's gap with the supercell's PAW files differs from our DFT code's in HSE06 by +0.010 eV (+0.9%), and in DD-RSH-CAM by +0.034 eV (+3.1%).", "DD-RSH-CAM's share of exact exchange comes from the electronic permittivity in r²SCAN, and wasn't made self-consistent. Fitted to the screening in the random-phase approximation on r²SCAN's bands, its inverse range is 1.23 Å⁻¹.", "The search can still miss a lower structure. In 91 settled defects of a random sample, twelve further random starting structures at each charge that they held lowered the least energy at some Fermi level by over 0.1 eV in 11, in r²SCAN's first supercell. The median of those falls was 0.4 eV (17% of the gap), and the largest 1.9 eV. Counting unstable charges too, 27 of 424 states fell by over 0.1 eV. This record's values include no such further random structures.", "At a charge of +1, the stage with random starts replaced the search's earlier state, for a gain of under 0.5 eV. That earlier state didn't go on to any larger supercell or hybrid, where it could be the lower. ", "To scale any error here, 0.1 eV is 8.8% of this crystal's gap in HSE06. The tests and other runs of ours that the methods' notes cite mostly used earlier builds of the programs."], "on r²SCAN": ["Aligned by the mean electrostatic potential, HSE06's valence-band top lies 0.26 eV below r²SCAN's, and its conduction-band bottom 0.09 eV above r²SCAN's, whose gap is 0.79 eV with the supercell's settings. Unless it is said below, a deep level stays put while those edges move, so its depth changes by that edge's shift.", "With r²SCAN, VASP also relaxed the states that are stable or nearly so in a larger supercell, of 128 atoms whose images lie 15.4 Å apart, and corrected them likewise. That changed their energies by −0.01 eV at +1 and 0.00 eV at 0. In that cell they and the perfect crystal were last relaxed with four k-points in place of one, which by itself changed their energies by up to 0.01 eV, except that a state with a trapped or a widely spread carrier kept one, and takes that change from a state without it. The results include those changes, while the structures are the first cell's. Any other charge takes the change of the nearest one that was repeated. Counting from the valence-band top, the first cell alone gave no level in the gap.", "The defect is neutral at every Fermi level, with no level in the gap. No positive state was found to be stable in the gap (though the crossing (+1/0) lies only 0.11 eV inside the valence band).", "At a charge of 0, it has 10 Si at 2.45 to 2.76 Å.", "At a charge of +2 it or the atoms near it can rearrange, but the best such structure that was found misses being stable by 0.34 eV where it comes nearest: it has 6 Si at 2.37 to 2.41 Å.", "From its element at 0 K, whatever else that would form, it costs 1.02 eV less.", "Where Pd has a partly filled d or f shell, its levels are less sure, since r²SCAN misplaces such a shell. No run was made at a negative charge, since the search stops where PBEsol shows no level of the defect's own for more electrons, so such a state isn't ruled out. At a charge of +1 the defect misses being stable only because an empty level with a wide orbital is taken to move with the valence-band top. If that level is really the defect's own, the defect may turn positive in the gap after all.", "These numbers aren't settled, and are only for information. With the Fermi level at the valence-band top, the formation energy came out at 4.40 eV at a charge of +4.", "With the Fermi level at the valence-band top, the formation energy is 2.88 eV at a charge of +3. By these runs that charge is never stable, and in a larger cell the defect may not keep it.", "At a charge of +1, where it isn't stable, the last carriers may be the band's own, which only so small a cell holds near the defect.", "The chemical potentials rest on energies at 0 K in r²SCAN, by our DFT code, of the elements, the host and any competing phases, each relaxed within its symmetry and searched for lower magnetic states in small cells. Those phases were picked from lists of known and predicted crystals by earlier calculations and learned potentials' estimates, so one may have been missed. Unmeasured cells that seem to be only the host with a little of the guest weren't counted."], "on HSE06": ["Our DFT code then relaxed the perfect cell and five of the defect's structures in HSE06, on the same lattice. The perfect cell's atoms hardly moved. The valence-band top is the perfect cell's highest level, moved by HSE06's step from its k-point to the true top, and the gap of 1.1 eV is HSE06's by our DFT code.", "At each structure's end our DFT code searched for a lower electronic state, with the net spin free. The atoms were held in that search, so it can miss a state that is lower only once they have moved. For the states that count it found none more than 0.03 eV lower.", "With r²SCAN, VASP also relaxed the states that are stable or nearly so in a larger supercell, of 128 atoms whose images lie 15.4 Å apart, and corrected them likewise. That changed their energies by −0.01 eV at +1 and 0.00 eV at 0. In that cell they and the perfect crystal were last relaxed with four k-points in place of one, which by itself changed their energies by up to 0.01 eV, except that a state with a trapped or a widely spread carrier kept one, and takes that change from a state without it. HSE06 wasn't run in that cell, and its energies at those charges are given the same changes. Any other charge takes the change of the nearest one that was repeated.", "The defect is neutral at every Fermi level, with no level found in the gap. No positive state was found to be stable in the gap (though the crossing (+1/0) lies only 0.05 eV inside the valence band). No negative state was found to be stable in the gap.", "Counting from the valence-band top, the study from r²SCAN's energies, in the same gap, has no level in the gap.", "At a charge of 0, it has 10 Si at 2.44 to 2.77 Å.", "At a charge of +2 it can rearrange, but the best such structure that was found misses being stable by 0.16 eV where it comes nearest: it has 6 Si at 2.37 to 2.41 Å.", "The defect's own relaxation in HSE06 gained 0.01 eV at +4, 0.01 eV at +3, 0.02 eV at +2, 0.01 eV at +1 and 0.01 eV at 0.", "Where Pd has a partly filled d or f shell, its levels are less sure, since its starting structures and spins come from semilocal functionals, and a hybrid too can misplace such a shell. No run was made at a negative charge, since the search stops where PBEsol shows no level of the defect's own for more electrons, so such a state isn't ruled out."], "on DD-RSH-CAM": ["Our DFT code then relaxed the perfect cell and five of the defect's structures in DD-RSH-CAM, on the same lattice. The perfect cell's atoms hardly moved. The valence-band top is the perfect cell's highest level, moved by DD-RSH-CAM's step from its k-point to the true top, and the gap of 1.1 eV is DD-RSH-CAM's by our DFT code. DD-RSH-CAM's share of exact exchange falls from 100% at short range to 8% at long range, which is the inverse of the crystal's electronic permittivity, and is half way between at 0.4 Å.", "At each structure's end our DFT code searched for a lower electronic state, with the net spin free. The atoms were held in that search, so it can miss a state that is lower only once they have moved. For the states that count it found none more than 0.03 eV lower.", "With r²SCAN, VASP also relaxed the states that are stable or nearly so in a larger supercell, of 128 atoms whose images lie 15.4 Å apart, and corrected them likewise. That changed their energies by −0.01 eV at +1 and 0.00 eV at 0. In that cell they and the perfect crystal were last relaxed with four k-points in place of one, which by itself changed their energies by up to 0.01 eV, except that a state with a trapped or a widely spread carrier kept one, and takes that change from a state without it. DD-RSH-CAM wasn't run in that cell, and its energies at those charges are given the same changes. Any other charge takes the change of the nearest one that was repeated.", "The defect is neutral at every Fermi level, with no level found in the gap. No positive state was found to be stable in the gap (though the crossing (+1/0) lies only 0.02 eV inside the valence band). No negative state was found to be stable in the gap.", "Counting from the valence-band top, the study from r²SCAN's energies, in HSE06's gap of 1.1 eV, has no level in the gap.", "At a charge of 0, it has 10 Si at 2.44 to 2.77 Å.", "At a charge of +2 it can rearrange, but the best such structure that was found misses being stable by 0.12 eV where it comes nearest: it has 6 Si at 2.37 to 2.41 Å.", "The defect's own relaxation in DD-RSH-CAM gained 0.00 eV at +4, 0.00 eV at +3, 0.01 eV at +2, 0.01 eV at +1 and 0.01 eV at 0.", "Where Pd has a partly filled d or f shell, its levels are less sure, since its starting structures and spins come from semilocal functionals, and a hybrid too can misplace such a shell. No run was made at a negative charge, since the search stops where PBEsol shows no level of the defect's own for more electrons, so such a state isn't ruled out."]}, "run_times": ["HSE06 single point, with a search for lower states, in our DFT code (54 atoms): 86 s on 8 vCPUs (AMD EPYC).", "HSE06 relaxation, with a search for lower states, in our DFT code, 6 runs (54 to 55 atoms): 32 to 559 s each on 8 vCPUs (AMD EPYC, Intel Xeon).", "HSE06 band edges of the host in our DFT code (2 atoms): 4 s on 16 vCPUs (AMD EPYC).", "DD-RSH-CAM single point, with a search for lower states, in our DFT code (54 atoms): 83 s on 8 vCPUs (AMD EPYC).", "DD-RSH-CAM relaxation, with a search for lower states, in our DFT code, 6 runs (54 to 55 atoms): 36 to 468 s each on 8 vCPUs (AMD EPYC, Intel Xeon).", "DD-RSH-CAM band edges of the host in our DFT code (2 atoms): 6 s on 16 vCPUs (AMD EPYC).", "HSE06 single point of a reference in our DFT code (1 atoms): 12 s on 8 vCPUs (AMD EPYC).", "r²SCAN single point, with a search for lower states, in our DFT code, 2 runs (54 to 55 atoms): 21 to 40 s each on 8 vCPUs (AMD EPYC, Intel Xeon).", "r²SCAN single point of a reference in our DFT code (1 atoms): 3 s on 8 vCPUs (AMD EPYC)."]}